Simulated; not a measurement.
{"formula": "CsCdCo2Br8", "space_group": "R-3", "property": "altermagnetism and spin splitting", "method": {"name": "r²SCAN+U+rVV10 (U = 2.3 eV on Co)", "program": "dft", "known_error": "Its classing of a given order agreed with a second analysis for all 137 antiferromagnets in our tests, so it is as sure as the calculated order and structure."}, "notes": ["These values belong to the calculated collinear order, which may well not be the real one, and another order would have others.", "The remaining notes are on the crystal's structure and ground state.", "r²SCAN+U+rVV10 can choose the wrong magnetic order, or give one to a crystal that really has none."], "caution": "The crystal's structure or ground state is in some doubt; see the notes after the results.", "values": {"is_altermagnet": false, "largest_spin_moment_within_a_sphere_μB": 2.61}, "structure": {"cell": {"a": 6.691, "c": 28.226}, "sites": [["Cs", "3a", 0, 0, 0], ["Cd", "3b", 0, 0, 0.5], ["Co", "6c", 0, 0, 0.2487], ["Br", "6c", 0, 0, 0.3327], ["Br", "18f", 0.0115, 0.3472, 0.777]], "relaxed_in": "r²SCAN+U+rVV10 (U = 2.3 eV on Co)", "starting_structure": "a calculated one from the Alexandria database"}, "ground_state": {"method": "r²SCAN+U+rVV10", "program": "dft", "energy_above_hull_meV_per_atom": 93, "magnetic_order": "antiferromagnetic"}, "notes_on_the_results": {"notes": ["In the calculated order, spins are opposed in 2/3 of the Co–Co pairs at 6.03 Å and in 1/3 at 6.14 Å. The real crystal's pattern can be another.", "It isn't an altermagnet, since a translation takes one spin's atoms to the other's, which makes the two spins' bands the same at every k-point. None of the orders that were searched is one.", "The remaining notes are on the crystal's structure and ground state.", "The ground state's Fermi level lies about 0.1 eV below a gap of about 2.7 eV, with 2 holes between them for every 24 atoms.", "The crystal comes out as a metal with its U, which suits insulators: a U favours moments, and an order of charges or orbitals that would open a gap can be missed."]}}